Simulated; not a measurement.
{"formula": "GaO", "space_group": "P4_12_12", "property": "Seebeck coefficient against doping and temperature", "of": {"carriers": "electrons"}, "method": {"name": "Boltzmann equation at a constant relaxation time, on r²SCAN's bands with spin–orbit coupling", "program": "The DFT code and BoltzTraP2 26.3.1"}, "notes": ["BoltzTraP2 interpolated the bands from 147 k-points that symmetry leaves distinct, and misses further points near the edges by about 2 meV.", "Each mass is that of one parabolic band with as many electrons and the same conductivity or Seebeck coefficient.", "The values without an axis are for grains of all orientations side by side.", "While one sign of carrier conducts, the coefficient depends on how the relaxation time changes with energy, and not on its length. The second set of values has scattering in proportion to the density of states, which in doped crystals missed measurements by more, nearly always falling short, and sometimes had the wrong sign.", "Doping only moves the Fermi level in the static crystal's bands, which is crude at 10²¹ per cm³. Phonon drag and polarons are left out, and whether the crystal can be so doped or so heated isn't calculated.", "The remaining notes are on the crystal's structure and ground state.", "The crystal lies 61 meV per atom above another structure of this formula, one from our own calculations in space group Pbca.", "The gap in r²SCAN is typically 20 to 30% too narrow, by our tests."], "caution": "Some of these results are doubtful; see the notes after them.", "structure": {"cell": {"a": 5.351, "c": 8.961}, "sites": [["Ga", "8b", 0.0532, 0.1641, 0.1523], ["O", "8b", 0.0587, 0.7375, 0.4604]], "relaxed_in": "r²SCAN", "starting_structure": "a calculated one from the Alexandria database"}, "values": {"net_doping_per_cm3": [1e+18, 1e+19, 1e+20, 1e+21], "seebeck_coefficient_microvolt_per_K": {"300 K": [-596, -399, -213, -80], "600 K": [-707, -509, -315, -144], "900 K": [-766, -568, -371, -185]}, "seebeck_coefficient_with_scattering_by_density_of_states_microvolt_per_K": {"300 K": [-514, -318, -142, -17], "600 K": [-621, -423, -230, -65], "900 K": [-687, -489, -293, -115]}, "seebeck_coefficient_by_axis_microvolt_per_K": {"a": {"300 K": [-596, -399, -213, -77], "600 K": [-701, -503, -308, -133], "900 K": [-755, -557, -360, -172]}, "c": {"300 K": [-597, -400, -215, -89], "600 K": [-722, -525, -331, -167], "900 K": [-790, -592, -396, -212]}}, "conductivity_over_relaxation_time_1e18_per_ohm_m_s": {"300 K": [0.031, 0.31, 3.0, 24], "600 K": [0.025, 0.24, 2.4, 20], "900 K": [0.019, 0.19, 1.9, 16]}, "conductivity_over_relaxation_time_by_axis_1e18_per_ohm_m_s": {"a": {"300 K": [0.034, 0.34, 3.3, 26], "600 K": [0.026, 0.26, 2.6, 21], "900 K": [0.019, 0.19, 1.9, 16]}, "c": {"300 K": [0.026, 0.25, 2.5, 20], "600 K": [0.021, 0.21, 2.1, 18], "900 K": [0.018, 0.18, 1.8, 17]}}, "fermi_level_above_the_conduction_band_bottom_eV": {"300 K": [-0.11, -0.05, 0.02, 0.14], "600 K": [-0.29, -0.17, -0.05, 0.1], "900 K": [-0.5, -0.32, -0.14, 0.06]}, "conductivity_mass_in_electron_masses": {"300 K": [0.91, 0.91, 0.93, 1.2], "600 K": [1.1, 1.1, 1.2, 1.4], "900 K": [1.5, 1.5, 1.5, 1.7]}, "seebeck_mass_in_electron_masses": {"300 K": [2.2, 2.2, 2.3, 2.8], "600 K": [2.6, 2.6, 2.7, 2.9], "900 K": [2.8, 2.8, 2.8, 2.8]}, "highest_power_factor_over_relaxation_time_1e10_W_per_m_K2_s": {"300 K": 17, "600 K": 41, "900 K": 56}, "doping_at_that_power_factor_per_cm3": {"300 K": 4e+20, "600 K": 9e+20, "900 K": 1e+21}, "seebeck_coefficient_at_that_power_factor_microvolt_per_K": {"300 K": -119, "600 K": -154, "900 K": -185}, "gap_of_these_bands_eV": 4.08}, "ground_state": {"method": "r²SCAN", "program": "dft", "energy_above_hull_meV_per_atom": 61, "magnetic_order": "none"}, "notes_on_the_results": {"notes": ["The bands have a gap of 4.08 eV, against a gap of 4.09 eV without spin–orbit coupling.", "Within 0.3 eV of their bottom, the conduction bands have minima at X (2 valleys), at X (2 valleys, 0.02 eV higher), at a point near k = (0, 0, 0.13) (2 valleys, with one spin, 0.07 eV higher), at Γ (one valley, with one spin, 0.11 eV higher) and further off at other points. Here k is in the reciprocal axes of the conventional cell. Valleys with a barrier of under 15 meV between them count as one. Where the coupling parts the spins, a valley that is named for a point may lie beside it.", "The highest power factor is sought among the dopings of 10¹⁷ to 10²¹ per cm³ that give the coefficient the carriers' own sign, and leave the Fermi level within 0.5 eV of the gap. At 900 K it is still rising at one of those limits."], "on_the_method": {"known_error": "In our only tests with gaps over 1 eV in r²SCAN, on three oxides and TiCoSb, whose gaps reach 2.2 eV, it fell short of all 14 measured coefficients, typically by a third."}}, "run_times": {"this_property": ["r²SCAN+SOC single point with band energies, 3 runs (16 atoms, 36 k-points): from 20 s (bands at 24 k-points) to 74 s (bands at 122 k-points) on 16 vCPUs (AMD EPYC), summing to 2.0 min.", "BoltzTraP2, band interpolation and Boltzmann transport (16 atoms, 16 bands, 147 irreducible k-points): 8 s on 4 vCPUs (AMD EPYC).", "BoltzTraP2, band interpolation and search for valleys (16 atoms, 16 bands, 147 irreducible k-points): 2 s on 4 vCPUs (Intel Xeon).", "Together these used 33 vCPU-minutes."]}}